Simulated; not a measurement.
{"guest": "N", "face": "NiSi₂(111)", "about": "N in place of Si, from the face inwards. That bears on whether it gathers at the face of a growing film of NiSi2, or is buried in it. The face was cut from the crystal with a = 5.44 Å, with Si outermost.", "method": "Plane-wave PAW DFT in VASP 6.6.1, with its usual datasets at 450 eV. rev-vdW-DF2 made the structures, from the proposals of the learned potential PET-MAD. RPBE, BEEF-vdW and r²SCAN+rVV10 are single points on those, with all lengths scaled to each one's own lattice. The face is an ideal one, in a small cell with no other defect, and energies are electronic unless they say otherwise. The slab is Ni16Si32, 10.9 Å thick with its lowest 16 atoms held, in a cell of 0.51 nm² by 24.5 Å. Its k-mesh is 3×3 for structures and 5×5 for energies, which are extrapolated from a Gaussian smearing of 0.2 eV, and have a dipole correction. The slab's runs have no spin, and each state was tested for a magnet from one start in rev-vdW-DF2. Against rev-vdW-DF2's, lengths are +0.8% in RPBE, +0.3% in BEEF-vdW, -1.0% in r²SCAN+rVV10. The guest is counted from NH3 less 3/2 H2, in the gas, and the atom that it replaces from solid Si, which needn't be in equilibrium with this compound.", "search": "One Si atom was replaced in each of 4 of its planes. At each site, PET-MAD relaxed 32 starts up to 1.5 Å off the site, and DFT the lowest one or two that stayed within 2.4 Å of it and left the other atoms on theirs. Any structure in which whole planes of the film had slid was set aside, even if lower, since these values are for the unfaulted film. The guest may be lower between the atoms, on top of the face, or where a neighbour has filled the site, none of which is sought here, and nor is any barrier.", "known_errors": ["Our check against measurements, mostly quoted ones, had only lone atoms in pure metals, with no halogen and only two on a lattice site. It added the interstitials' zero-point energies. For the deepest H's energy against the enthalpy of solution in the bulk, in 14 cases (H), rev-vdW-DF2 was off by a mean 0.11 eV (24% of their mean size), and by 21% in the changes between them, which met our mark. The first figure is 42% in RPBE, 52% in BEEF-vdW and 23% in r²SCAN+rVV10. For the face's state against the deepest, beside the enthalpy of segregation, in 15 cases (C, S, Si and H), rev-vdW-DF2 was off by a mean 0.29 eV (23% of their mean size), and by 56% in the changes between them, which missed our mark. The first figure is 25% in RPBE, 25% in BEEF-vdW and 30% in r²SCAN+rVV10. Those on a lattice site were off by 0.70 eV (50%) and 0.75 eV (79%), against measurements that we had marked beforehand as weak.", "In random samples, the differences between a case's states and tops moved by a mean 0.01 eV (1% of their mean size) and at most 0.10 eV, in 174 cases, with two more k-points each way in rev-vdW-DF2. Lone atoms' formation energies then moved by a mean 0.01 eV (1% of their mean size) and at most 0.14 eV, in 171 cases. The Bader charges' grid wasn't tested.", "Our DFT code, a second code with its own datasets, differed on the energies between states and tops by a mean 0.02 eV (1% of their mean size) and at most 0.14 eV, in 122 cases, and in r²SCAN+rVV10 by a mean 0.02 eV (1% of their mean size) and at most 0.15 eV, in 122 cases. It didn't repeat the formation energies.", "On lattice sites, a larger slab moved those differences in rev-vdW-DF2 by a mean 0.11 eV (13% of their mean size) and at most 0.53 eV, in 18 cases, and the formation energies by a mean 0.09 eV (5% of their mean size) and at most 0.59 eV, in 20 cases.", "Between the atoms, a larger slab moved those differences in rev-vdW-DF2 by a mean 0.08 eV (4% of their mean size) and at most 0.37 eV, in 9 cases, and the formation energies by a mean 0.05 eV (4% of their mean size) and at most 0.20 eV, in 9 cases.", "With three times the starts, on the same potential, 1 of 119 states and 1 of 15 tops were new or over 0.05 eV lower."], "sites": [{"site_under_the_outermost_atoms_Å": 0.0, "the_guest_lies": "beside or over the vacancy, rather than in it", "formation_energy_eV": {"rev-vdW-DF2": 2.69, "RPBE": 3.02, "BEEF-vdW": 2.7, "r²SCAN+rVV10": 3.08, "range": "0.39 eV, 14% of their mean size", "signs": "agree"}, "energy_over_that_at_4.6_Å_eV": {"rev-vdW-DF2": -0.15, "RPBE": -0.27, "BEEF-vdW": -0.26, "r²SCAN+rVV10": -0.24, "range": "0.12 eV, 52% of their mean size", "signs": "agree"}, "in_rev-vdW-DF2": {"move_off_the_site_Å": 0.94, "height_over_the_clean_face's_outermost_atoms_Å": -0.78, "nearest_neighbours_Å": {"Si": [1.82, 1.83], "Ni": [2.06, 2.09]}, "bader_charge_e": -1.72, "largest_move_of_a_film_atom_Å": 0.63, "it_and_its_neighbours_Å": "N 0.00 0.00 -0.78; Si 1.14 -1.32 -1.30; Si -0.19 1.69 -1.46; Ni 1.89 0.81 -0.69; Ni -2.04 0.43 -0.77"}}, {"site_under_the_outermost_atoms_Å": 1.4, "the_guest_lies": "beside or over the vacancy, rather than in it", "formation_energy_eV": {"rev-vdW-DF2": 2.94, "RPBE": 3.37, "BEEF-vdW": 3.0, "r²SCAN+rVV10": 3.41, "range": "0.47 eV, 15% of their mean size", "signs": "agree"}, "energy_over_that_at_4.6_Å_eV": {"rev-vdW-DF2": 0.1, "RPBE": 0.08, "BEEF-vdW": 0.03, "r²SCAN+rVV10": 0.09, "range": "0.07 eV, of values near zero", "signs": "too near zero to tell"}, "in_rev-vdW-DF2": {"move_off_the_site_Å": 1.2, "height_over_the_clean_face's_outermost_atoms_Å": -2.06, "nearest_neighbours_Å": {"Si": [1.73, 1.78], "Ni": [2.05, 2.18]}, "bader_charge_e": -1.8, "largest_move_of_a_film_atom_Å": 0.79, "it_and_its_neighbours_Å": "N 0.00 0.00 -2.06; Si 1.04 -1.04 -2.97; Si 0.52 0.94 -0.64; Ni -1.07 0.18 -3.80; Ni 0.92 -1.32 -0.60"}}, {"site_under_the_outermost_atoms_Å": 3.0, "the_guest_lies": "beside or over the vacancy, rather than in it", "formation_energy_eV": {"rev-vdW-DF2": 2.79, "RPBE": 3.22, "BEEF-vdW": 2.91, "r²SCAN+rVV10": 3.33, "range": "0.54 eV, 18% of their mean size", "signs": "agree"}, "energy_over_that_at_4.6_Å_eV": {"rev-vdW-DF2": -0.05, "RPBE": -0.07, "BEEF-vdW": -0.06, "r²SCAN+rVV10": 0.0, "range": "0.07 eV, of values near zero", "signs": "too near zero to tell"}, "in_rev-vdW-DF2": {"move_off_the_site_Å": 2.36, "height_over_the_clean_face's_outermost_atoms_Å": -0.99, "nearest_neighbours_Å": {"Si": [1.76, 1.84, 1.85], "Ni": [1.94]}, "bader_charge_e": -2.05, "largest_move_of_a_film_atom_Å": 0.79, "it_and_its_neighbours_Å": "N 0.00 0.00 -0.99; Si -0.70 -1.48 -1.62; Si 1.29 -0.56 0.19; Si 0.77 1.58 -1.56; Ni -1.22 1.37 -0.36"}}, {"site_under_the_outermost_atoms_Å": 4.6, "the_guest_lies": "beside or over the vacancy, rather than in it", "formation_energy_eV": {"rev-vdW-DF2": 2.84, "RPBE": 3.29, "BEEF-vdW": 2.97, "r²SCAN+rVV10": 3.33, "range": "0.49 eV, 16% of their mean size", "signs": "agree"}, "in_rev-vdW-DF2": {"move_off_the_site_Å": 1.22, "height_over_the_clean_face's_outermost_atoms_Å": -3.57, "nearest_neighbours_Å": {"Si": [1.72, 1.75], "Ni": [2.04, 2.14]}, "bader_charge_e": -1.84, "largest_move_of_a_film_atom_Å": 0.88, "it_and_its_neighbours_Å": "N 0.00 0.00 -3.57; Si 1.34 0.87 -2.92; Si -0.62 -1.58 -3.13; Ni -0.75 1.89 -3.78; Ni 1.51 -1.48 -3.85"}}], "doubts": ["Some of these results are doubtful; see the notes after them."], "notes_on_the_results": {"doubts": ["The state at 1.4 Å isn't the lowest that was found. A structure with one of the film's atoms moved by over 1.5 Å lies 0.41 eV lower, in rev-vdW-DF2 on the structures' mesh, and such structures weren't sought for themselves."]}, "run_times": ["rev-vdW-DF2 single points on a crystal at several volumes in VASP, 2 runs (2 to 3 atoms): 395 to 471 s each on 16 vCPUs (AMD EPYC).", "RPBE single points on a crystal at several volumes in VASP, 2 runs (2 to 3 atoms): 23 to 51 s each on 16 vCPUs (AMD EPYC).", "BEEF-vdW single points on a crystal at several volumes in VASP, 2 runs (2 to 3 atoms): 395 to 430 s each on 16 vCPUs (AMD EPYC).", "r²SCAN+rVV10 single points on a crystal at several volumes in VASP, 2 runs (2 to 3 atoms): 172 to 367 s each on 16 vCPUs (AMD EPYC).", "a search with the learned potential PET-MAD, 5 runs (48 atoms): 31 to 83 s each on 16 vCPUs (AMD EPYC).", "rev-vdW-DF2 relaxation of a slab in VASP, with the learned potential PET-MAD choosing the steps, 11 runs (48 atoms): 299 to 518 s each on 16 vCPUs (AMD EPYC, Intel Xeon).", "rev-vdW-DF2 single point on a slab in VASP, with Bader's charges by critic2, 5 runs (48 atoms): 316 to 393 s each on 16 vCPUs (AMD EPYC).", "RPBE, BEEF-vdW and r²SCAN+rVV10 single points on a slab in VASP, 5 runs (48 atoms): 1,618 to 2,304 s each on 16 vCPUs (AMD EPYC).", "rev-vdW-DF2 test for spin in VASP, 5 runs (48 atoms): 600 to 1,018 s each on 16 vCPUs (AMD EPYC, Intel Xeon).", "rev-vdW-DF2 relaxation of a molecule, and its single points in four functionals, in VASP, 2 runs (2 to 4 atoms): 132 to 197 s each on 16 vCPUs (AMD EPYC, Intel Xeon)."]}